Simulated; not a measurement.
{"formula": "K2Ti6O13", "space_group": "C2/m", "property": "relaxed structure and ground state", "method": {"name": "revPBE+D3", "program": "dft", "in_general": "The crystal is relaxed with density functional theory in a plane-wave PAW code, using revPBE+D3, with spin. That is revPBE, a GGA functional, with the D3(BJ) correction for dispersion forces. DFT starts from a learned potential's guess (PET-MAD or PET-OMat) where that lies near the starting structure, and from the starting structure too where the guess goes far. A few collinear magnetic orders are tried wherever a moment survives, and the relaxation keeps the starting symmetry unless such an order lowers it. All this is at 0 K, for perfectly ordered crystals, without zero-point energy, spin–orbit coupling or a Hubbard U."}, "values": {"volume_Å3_per_atom": 12.75, "density_g_per_cm3": 3.56, "formation_energy_eV_per_atom": -2.845, "band_gap_eV": 2.91, "least_direct_gap_eV": 3.0, "magnetic_order": "none"}, "structure": {"cell": {"a": 15.623, "b": 3.801, "c": 9.153, "beta": 99.96}, "sites": [["K", "4i", 0.455, 0, 0.2502], ["Ti", "4i", 0.1147, 0, 0.0973], ["Ti", "4i", 0.1708, 0, 0.4385], ["Ti", "4i", 0.2318, 0, 0.7766], ["O", "2a", 0, 0, 0], ["O", "4i", 0.077, 0, 0.2917], ["O", "4i", 0.1331, 0, 0.6158], ["O", "4i", 0.1675, 0, 0.9168], ["O", "4i", 0.2401, 0, 0.2411], ["O", "4i", 0.2974, 0, 0.5711], ["O", "4i", 0.3586, 0, 0.8871]], "relaxed_in": "revPBE+D3", "starting_structure": "a measured one from the Crystallography Open Database", "before_relaxation": {"space_group": "C2/m", "cell": {"a": 15.582, "b": 3.82, "c": 9.112, "beta": 99.76}, "sites": [["K", "4i", 0.454, 0, 0.2474], ["Ti", "4i", 0.1142, 0, 0.098], ["Ti", "4i", 0.1716, 0, 0.4386], ["Ti", "4i", 0.2325, 0, 0.7762], ["O", "2a", 0, 0, 0], ["O", "4i", 0.0764, 0, 0.291], ["O", "4i", 0.133, 0, 0.616], ["O", "4i", 0.1677, 0, 0.917], ["O", "4i", 0.237, 0, 0.237], ["O", "4i", 0.2964, 0, 0.572], ["O", "4i", 0.3591, 0, 0.891]]}}, "measured": ["Measured at an unlisted temperature: a = 15.582 Å, b = 3.820 Å, c = 9.112 Å and β = 99.76° (Cid-Dresdner and Buerger, Zeitschrift für Kristallographie 117, 411, 1962; COD 9008090). The relaxed volume is 0.1% larger. In the measured cell, the relaxed fractional coordinates put every atom within 0.06 Å of its measured place."], "notes_on_the_results": {"notes": ["Relaxed K₂Ti₆O₁₃: space group C2/m, 21 atoms in the primitive cell, 12.75 Å³ per atom, 3.56 g/cm³", "Neighbours: K has 8 O at 2.67 to 3.15 Å [3 more O at 3.34 to 3.40 Å]. Ti1, Ti2 and Ti3 have 6 O at 1.76 to 2.29 Å [TiO₆ octahedron, uneven bonds, angles 78 to 108°]. O1 has 2 Ti at 1.86 Å (180° apart) and 4 K at 3.15 Å. O2 and O3 have 2 Ti at 1.81 to 1.97 Å (110° apart) and 2 K at 2.67 to 2.76 Å. O4 has 2 Ti at 1.76 and 1.97 Å (170° apart) and 2 K at 2.93 Å. O5 and O6 have 4 Ti at 1.96 to 2.29 Å. O7 has 3 Ti (2 at 1.95 and 1 at 2.06 Å). The shortest Ti–Ti distance is 3.08 Å, K–Ti 3.46 Å and K–K 3.80 Å.", "Formation energy: −2.845 eV per atom, from bcc K (space group Im-3m), ω-Ti (space group P6/mmm; revPBE+D3 puts this form 19 meV per atom lower than hcp Ti) and O₂ molecules.", "Magnetism: no moments survive from a start with parallel spins.", "Band gap (revPBE+D3): 2.91 eV, indirect, from the zone-boundary point k = (0.5, 0.5, −0.5) to Γ. The least direct gap is 3.00 eV, at the zone-boundary point k = (0.5, 0.5, 0). Here k is in the reciprocal axes of the conventional cell."]}, "run_times": {"this_calculation": ["revPBE+D3 single point, 2 runs (21 atoms): 26 s (36 k-points, spin-polarised) and 36 s (150 k-points) on 4 vCPUs (Intel Xeon).", "revPBE+D3 relaxation (21 atoms, 36 k-points, 6 steps): 24 s on 4 vCPUs (Intel Xeon).", "revPBE+D3 single point with band energies (21 atoms, 36 k-points, bands at 89 k-points): 6 s on 16 vCPUs (AMD EPYC).", "revPBE+D3 single point with band energies (21 atoms, 36 k-points, bands at 46 k-points): 18 s on 4 vCPUs (Intel Xeon).", "s-dftd3, D3 dispersion energies at several volumes (21 atoms): 1 s on 4 vCPUs (AMD EPYC).", "Together these used 8.6 vCPU-minutes."]}}